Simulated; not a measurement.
{"formula": "GaCl3", "space_group": "C2/m", "property": "relaxed structure and ground state", "method": {"name": "rev-vdW-DF2", "program": "VASP 6.6.1", "in_general": "The crystal is relaxed with density functional theory in VASP, a plane-wave PAW code, using rev-vdW-DF2, a nonlocal van der Waals functional, with spin. DFT starts from a learned potential's guess (PET-MAD or PET-OMat) where that lies near the starting structure, and from the starting structure too where the guess goes far. A few collinear magnetic orders are tried wherever a moment survives, and the relaxation keeps the starting symmetry unless such an order lowers it. All this is at 0 K, for perfectly ordered crystals, without zero-point energy, spin–orbit coupling or a Hubbard U. VASP gives the energies, forces and stresses, and our own optimiser moves the atoms and the cell, with the stress corrected for the finite cutoff."}, "values": {"volume_Å3_per_atom": 29.07, "density_g_per_cm3": 2.51, "formation_energy_eV_per_atom": -1.219, "band_gap_eV": 3.84, "least_direct_gap_eV": 3.86, "magnetic_order": "none"}, "structure": {"cell": {"a": 11.938, "b": 6.859, "c": 6.974, "beta": 125.47}, "sites": [["Ga", "4i", 0.1603, 0, 0.2352], ["Cl", "4g", 0, 0.2401, 0], ["Cl", "4i", 0.1906, 0, 0.57], ["Cl", "4i", 0.3263, 0, 0.2019]], "relaxed_in": "rev-vdW-DF2", "starting_structure": "a measured one from the Crystallography Open Database", "before_relaxation": {"space_group": "C2/m", "cell": {"a": 11.948, "b": 6.855, "c": 7.05, "beta": 125.69}, "sites": [["Ga", "4i", 0.1587, 0, 0.23], ["Cl", "4g", 0, 0.2369, 0], ["Cl", "4i", 0.1924, 0, 0.5591], ["Cl", "4i", 0.3213, 0, 0.1953]]}}, "measured": ["Measured at an unlisted temperature: a = 11.948 Å, b = 6.855 Å, c = 7.050 Å and β = 125.69° (Zeitschrift für Kristallographie 219, 88, 2004; COD 8103997). The relaxed volume is 0.8% smaller. In the measured cell, the relaxed fractional coordinates put every atom within 0.10 Å of its measured place."], "notes_on_the_results": {"notes": ["Relaxed GaCl₃: space group C2/m, 8 atoms in the primitive cell, 29.07 Å³ per atom, 2.51 g/cm³", "Neighbours: Ga has 4 Cl (1 at 2.12, 1 at 2.15 and 2 at 2.33 Å) [GaCl₄ tetrahedron, angles 90 to 123°]. Cl1 has 2 Ga at 2.33 Å (90° apart). Cl2 has 1 Ga at 2.15 Å. Cl3 has 1 Ga at 2.12 Å. The shortest Ga–Ga distance is 3.29 Å.", "The strongest bonds, judged by their lengths, form separate Ga₂Cl₆ groups, and the shortest contact between those is Cl–Cl at 3.57 Å.", "Formation energy: −1.219 eV per atom, from α-Ga (space group Cmce) and Cl₂ molecules.", "Magnetism: no moments survive from a start with parallel spins.", "Band gap (rev-vdW-DF2): 3.84 eV, indirect, from a point near k = (0.13, 0, 0.14) to Γ. At their nearest, the two edges' k-points lie 0.22 Å⁻¹ apart. The least direct gap is 3.86 eV, at Γ. Here k is in the reciprocal axes of the conventional cell."]}, "run_times": {"this_calculation": ["VASP, rev-vdW-DF2 single point (8 atoms, 3×3×3 k-mesh, spin-polarised, light settings): 31 s on 16 vCPUs (AMD EPYC).", "The learned potential PET-OMat, finite-difference Hessian to precondition DFT's relaxation, 2 runs (8 atoms): 11 s each on 4 vCPUs (AMD EPYC).", "VASP, rev-vdW-DF2 relaxation, 2 runs (8 atoms): 2.9 min (3×3×3 k-mesh, 5 steps) and 2.9 min (108 k-points, 3 steps) on 16 vCPUs (AMD EPYC).", "VASP, rev-vdW-DF2 single point with band energies (8 atoms, 48 k-points, bands at 104 k-points): 1.8 min on 16 vCPUs (AMD EPYC).", "Together these used 2.2 vCPU-hours."]}}